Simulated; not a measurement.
{"formula": "PaRhIn5", "space_group": "P4/mmm", "property": "plasma frequency and Fermi velocity", "method": {"name": "r²SCAN", "program": "The DFT code and BoltzTraP2 26.3.1", "known_error": "In our tests on 28 metals, its plasma frequencies missed the measured ones by 13% in the median and were mostly too high, most of all in the magnets Fe and FeSn, at 1.7 and 2.6 times the measured."}, "notes": ["BoltzTraP2 interpolated the bands from 420 irreducible k-points. The sums over the Fermi surface are at 300 K, without spin–orbit coupling. The plasma frequency is Drude's, unscreened. All electrons are taken to have one mean free path λ, which isn't calculated. Correlations that make electrons heavier are left out.", "In reality an actinide's 5f bands are much changed by spin–orbit coupling and by correlation, which are left out, so these figures are only a rough guide wherever those bands reach the Fermi level.", "These are the figures of the magnetic order that is given, and can change much with that order.", "The remaining notes are on the crystal's structure and ground state.", "Few compounds of Pa have been made, so a missing competing phase is likelier than usual.", "A partly filled 5f shell has several states in r²SCAN, and a calculation can end in one that is up to 0.1 eV per atom above the lowest, with another gap and another ranking of the magnetic orders. In our tests, r²SCAN's volumes for metals with moments on uranium, plutonium or americium ran from 6% too small to 15% too large.", "The ground state's moments on protactinium are the spins alone, without the orbital moments that spin–orbit coupling brings. The real moments on protactinium, and their order, may be quite different, and in many such metals they vanish.", "DFT can miss strong correlation in the 5f bands of protactinium, so the real states at the Fermi level may be quite different.", "r²SCAN can give a metal moments that are too large, or that the real one lacks, and can choose the wrong order."], "values": {"plasma_frequency_eV": 3.28, "rms_fermi_velocity_1e5_m_per_s": 4.15, "resistivity_times_mean_free_path_1e-16_ohm_m2": 21.2, "lowest_plasma_frequency_eV": 2.12, "highest_plasma_frequency_eV": 3.73, "resistivity_times_mean_free_path_along_best_axis_1e-16_ohm_m2": 17.0, "resistivity_times_mean_free_path_along_worst_axis_1e-16_ohm_m2": 41.9}, "structure": {"cell": {"a": 4.661, "c": 7.434}, "sites": [["Pa", "1a", 0, 0, 0], ["Rh", "1b", 0, 0, 0.5], ["In", "1c", 0.5, 0.5, 0], ["In", "4i", 0, 0.5, 0.3022]], "relaxed_in": "r²SCAN", "starting_structure": "a calculated one from the Open Quantum Materials Database"}, "ground_state": {"method": "r²SCAN", "program": "dft", "energy_above_hull_meV_per_atom": 0, "magnetic_order": "antiferromagnetic"}, "notes_on_the_results": {"notes": ["The plasma frequency is 3.73 eV in the ab plane and 2.12 along c, with a root mean square of 3.28. On their own k-mesh, these sums have 0.55 states per eV and atom at the Fermi level.", "The resistivity times λ is 17.0 × 10⁻¹⁶ Ω m² in the ab plane and 41.9 along c, with a harmonic mean of 21.2."]}, "run_times": {"this_property": ["r²SCAN single point with band energies, 7 runs (14 atoms, 288 k-points, spin-polarised): from 44 s (bands at 36 k-points) to 97 s (bands at 320 k-points) on 16 vCPUs (Intel Xeon), summing to 7.7 min.", "BoltzTraP2, band interpolation and Boltzmann transport, 4 runs (14 atoms, 18 bands): from 4 s (70 irreducible k-points) to 8 s (420 irreducible k-points) on 4 vCPUs (AMD EPYC), summing to 22 s.", "Together these used 2.1 vCPU-hours."]}}